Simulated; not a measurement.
{"formula": "Ca2AlTaO6", "space_group": "P2_1/c", "property": "the electronic and static permittivities, Born charges and optical vibrations at Γ", "method": {"name": "a repeat of the dielectric response, starting from the crystal as relaxed in r²SCAN", "program": "VASP 6.6.1", "run_in": "r²SCAN", "the_first_calculation_was_run_in": "r²SCAN", "as_run": ["VASP calculated the response to a field from finite fields, and the vibrations at Γ from displacements in r²SCAN, for the crystal as our DFT code relaxed it."], "by_quantity": ["birefringence: r²SCAN, of the electrons alone, at long wavelengths; in size", "refractive index: r²SCAN, of the electrons alone, at long wavelengths"], "the_first_calculation_in_general": "Perturbation theory gives the electronic permittivity and, except in most magnets, the Born charges. Where it can't take the ground state's functional, another stands in. Harmonic vibrations give the ions' part. Against measurements, r²SCAN's electronic permittivity was typically 5% off (HSE06's 2%), at worst 31% high or 66% low, and the top frequency 3%. Across 120 crystals, r²SCAN's static permittivity was typically 4% off below 20, and 21% above. Our DFT code gives the electrons' response and force constants. A repeat uses VASP. Our own scripts take slopes where runs give only forces or Berry phases, impose symmetry and sum rules, find the modes, and apply Gonze and Lee's formulas.", "caveats": ["VASP's response to a field is on a fixed k-mesh, and unlike our DFT code's has no test of its own error."]}, "notes": ["VASP calculated the response to a field from finite fields, and the vibrations at Γ from displacements in r²SCAN, for the crystal as our DFT code relaxed it.", "VASP's response to a field is on a fixed k-mesh, and unlike our DFT code's has no test of its own error. We set its finite fields up to 2.5 times as strong as those from which VASP warns of tunnelling."], "values": {"electronic_permittivity": 3.99, "static_permittivity": 20.9, "refractive_index": 1.998, "birefringence": 0.014, "lowest_optical_vibration_at_Γ_in_cm⁻¹": 107, "highest_vibration_at_Γ_without_the_longitudinal_shift_in_cm⁻¹": 856, "highest_vibration_at_Γ_with_the_longitudinal_shift_in_cm⁻¹": 856}, "structure": {"cell": {"a": 5.361, "b": 5.423, "c": 9.299, "beta": 125.07}, "sites": [["Ca", "4e", 0.2415, 0.0359, 0.749], ["Al", "2a", 0, 0, 0], ["Ta", "2d", 0.5, 0, 0.5], ["O", "4e", 0.1705, 0.2173, 0.4627], ["O", "4e", 0.2449, 0.709, 0.4621], ["O", "4e", 0.3172, 0.0163, 0.2452]], "relaxed_in": "r²SCAN", "starting_structure": "a calculated one from the Open Quantum Materials Database"}, "notes_on_the_results": {"notes": ["Electronic permittivity ε∞, with the ions held: 3.98 along b, and from 3.96 to 4.02 in the plane of a and c, with a mean of 3.99. Well below the gap and above the vibrations, the mean gives a refractive index of 1.998, and the birefringence is 0.014.", "Born charges in e, as means over directions: Ca +2.46, Al +3.78, Ta +6.02, O1 −2.45 (principal values −3.65, −1.85 and −1.84), O2 −2.46 (principal values −3.73, −1.85 and −1.81), O3 −2.46 (principal values −3.68, −1.93 and −1.76).", "Static permittivity, with the ions free and the cell held: 21.2 along b, and from 19.9 to 21.5 in the plane of a and c, with a mean of 20.9. Of the 16.9 that the ions add to the mean, 2.59 comes from the vibration at 276 cm⁻¹ (kinetic energy 62% O and 32% Ta), 2.31 from that at 274 cm⁻¹ (60% O and 30% Ta) and 1.65 from that at 283 cm⁻¹ (73% O and 17% Ta). The lowest vibration that adds 0.1 or more is at 111 cm⁻¹ (68% Ta and 24% Ca), and adds 0.11. The polar vibrations' mean frequency, weighted by what each adds and taken over inverse squares, is 248 cm⁻¹.", "Optical vibrations at Γ, without the longitudinal shift, run from 107 to 856 cm⁻¹, and number 57. The lowest one's kinetic energy is 68% Ta, 20% Ca and 11% O, and the highest one's 100% O. With the field that a long polar wave brings, the polar vibrations reach 797 cm⁻¹ at most, so the highest frequency is still the 856 of one that isn't polar."]}, "run_times": {"this_calculation": ["VASP, r²SCAN finite-field permittivity and Born charges with their ground state (20 atoms, 48 k-points): 39 min on 16 vCPUs (Intel Xeon).", "VASP, r²SCAN forces in one displaced cell for Γ phonons, 30 runs (20 atoms, 36 k-points): 79 s to 3.5 min each on 16 vCPUs, summing to 61 min.", "Together these used 27 vCPU-hours."]}}